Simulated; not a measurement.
{"formula": "BiSF", "space_group": "Pnma", "property": "electronic permittivity and Born charges", "method": {"name": "HSE06 perturbation theory, with the ions held, on the structure from r²SCAN+rVV10", "program": "dft", "known_error": "In our tests of HSE06 on 19 crystals without moments, the electronic permittivity was typically 2% from the measured one, and at worst 35% too low."}, "notes": ["The indices and the reflectance, at normal incidence, hold well below the gap and above the vibrations, and the polarisability is by Clausius and Mossotti's relation. A single permittivity is a mean over directions, and the single index and the reflectance follow from the mean electronic permittivity. The principal indices are listed lowest first, and the birefringence is their spread.", "Tensors have x along a and y in the plane of a and b, and a Born tensor is that of the atom at its site's listed position, with a row for each direction of the field.", "The structure's stability wasn't tested in HSE06.", "The values leave out spin–orbit coupling.", "The remaining notes are on the crystal's structure and ground state.", "Without spin–orbit coupling, the gap in r²SCAN+rVV10 of a compound of Pb, Bi or Po can be far wider than the real one, as it is in PbTe and Bi₂Te₃.", "With spin–orbit coupling a gap in r²SCAN+rVV10 is usually too narrow, so it needn't be nearer the real one than the gap without."], "caution": "Some of these results are doubtful; see the notes after them.", "structure": {"cell": {"a": 6.697, "b": 3.915, "c": 8.539}, "sites": [["Bi", "4c", 0.244, 0.25, 0.0888], ["S", "4c", 0.0314, 0.25, 0.8259], ["F", "4c", 0.1333, 0.25, 0.4541]], "relaxed_in": "r²SCAN+rVV10", "starting_structure": "a calculated one from the Alexandria database"}, "values": {"electronic_permittivity": 7.68, "refractive_index": 2.77, "principal_refractive_indices": [2.67, 2.779, 2.862], "birefringence": 0.192, "reflectance_below_the_gap": 0.221, "electronic_polarisability_Å3_per_formula_unit": 9.22, "electronic_permittivity_tensor": [[7.72, 0, 0], [0, 8.19, 0], [0, 0, 7.13]], "born_charges_e": [{"site": "Bi", "mean": 5.22, "tensor": [[5.37, 0, 0.35], [0, 5.99, 0], [0.9, 0, 4.3]]}, {"site": "S", "mean": -2.79, "tensor": [[-2.82, 0, 0.3], [0, -3.04, 0], [0.06, 0, -2.5]]}, {"site": "F", "mean": -2.43, "tensor": [[-2.55, 0, -0.93], [0, -2.95, 0], [-0.55, 0, -1.8]]}]}, "ground_state": {"method": "r²SCAN+rVV10", "program": "dft", "energy_above_hull_meV_per_atom": 3, "magnetic_order": "none"}, "notes_on_the_results": {"notes": ["Those differ slightly, which adds to the error of any difference between the runs, and can by itself fail a check.", "The field's k-mesh was a little too coarse. So HSE06's response is corrected by two thirds of the change that r²SCAN shows from that mesh to a converged one, since HSE06's electronic permittivity changed by about that share in our tests. Uncorrected, the mean electronic permittivity is 7.51.", "Light that passes straight through the layers has indices of 2.779 and 2.862, which differ by 0.083."]}, "run_times": {"this_property": ["HSE06 single point (12 atoms, 24 k-points): 13 s on 16 vCPUs (AMD EPYC).", "HSE06 DFPT permittivity and Born charges with their ground state (12 atoms, 24 k-points): 7.4 min on 16 vCPUs (AMD EPYC).", "r²SCAN DFPT permittivity and Born charges with their ground state (12 atoms, 24 k-points): 97 s on 4 vCPUs (AMD EPYC).", "r²SCAN DFPT permittivity and Born charges with their ground state (12 atoms, 72 k-points, further k-points of its own for the field's response): 20 s on 16 vCPUs (AMD EPYC).", "Together these used 2.2 vCPU-hours."]}}